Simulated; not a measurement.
{"property": "capture of carriers at a defect's level", "host": "α-quartz SiO₂", "formula": "SiO2", "space_group": "P3_221", "defect": "S on a site of O next to an interstitial Cu", "symbol": "S_O–Cu_i", "level": "(0/-1)", "method": "Every value is calculated by DFT, and not measured, in our plane-wave PAW DFT code. Each is under its method's name: the screened hybrid HSE06; DD-r²SCAN, which is r²SCAN with a share of 1/ε∞ = 0.417 of unscreened exact exchange; the middle-range hybrid HISS; or plain r²SCAN, whose gap is too narrow. The cell has 144 sites, on r²SCAN's lattice, with one mean-value k-point and smooth cutoffs centred on 510 eV (HSE06 and HISS) and 540 eV (DD-r²SCAN and r²SCAN). Each charge's start came from a search of many sites, shapes and spins in r²SCAN and HSE06, on an earlier build. HSE06 relaxed those starts. To find two states that a downhill path joins, one charge's structure is then given the other charge and relaxed. Each method relaxed both states at those spins, and followed each along the line through the minima, with closed shells kept unpolarised. Lower electronic states were searched for at both minima's structures, and not at the other points. The points take a looser SCF tolerance than the default, which moved a test's energy by under 0.2 meV. Where the carrier leaves its orbital on the defect, the difference of the two curves is extended as a straight line. Levels have Kumagai and Oba's correction (Phys. Rev. B 89, 195205), and count from that method's own band edges. The ions beyond the cell are added, as a second vibration that a point charge displaces, to the relaxation energies, Huang–Rhys factors, light, barriers and cross-sections. Cross-sections follow Alkauskas, Yan and Van de Walle (Phys. Rev. B 90, 075202), on each method's anharmonic curves. All take HSE06's electron–phonon coupling with the bands within 26 meV of the edge, uncorrected for the cell's charge, and a point charge's Sommerfeld factor at HSE06's harmonic mean mass. That analysis is by our own code. There is no spin–orbit coupling, dispersion term, vibrational entropy or narrowing of the gap by vibrations.", "lab_check": {"result": "This kind missed most of the marks that were set before it was compared with measurements. Only its levels passed. The figures are HSE06's, mostly for Si, Ge and GaN, and no gate oxide or silicon nitride was checked.", "levels": "Passed in HSE06 and DD-r²SCAN, and missed in the other two. 55 of 57 were found, and missed by 0.13 eV on average (10% of the gap), and by up to 0.67. DD-r²SCAN's missed by 0.13, HISS's by 0.18 and r²SCAN's by 0.28. Differences within a host missed by 0.14 eV, which is 90% of their mean size, though those over 0.2 eV had the right sign in 93% of pairs. The only three in oxides (Ga₂O₃ and ZnO) were all about 0.4 eV too shallow (34 to 71% of their depth). HSE06's gaps of GaN and AlN are 8% too narrow, and the other hybrids' 5 to 16% too wide. Oxides' gaps may be further off.", "relaxation_energies": "Missed. 20 were too large by 0.17 eV on average (53% of the measured mean), as an offset and not a factor, and the other hybrids' were larger still. In GaN about 0.07 eV of that comes from how the measured ones are defined. Changes within a host were good to 28%, and those over 0.1 eV had the right sign in 96% of pairs. Ten phonon energies were 37% too low, largely as they leave out the ions beyond the cell.", "light": "Missed. All 16 energies were too low, by 0.45 eV on average (17%; DD-r²SCAN's missed by 12% and HISS's by 11%) and by up to 1.3 in ZnO, though changes over 0.2 eV within a host all had the right sign. Ten widths in GaN were within 11% on average, but their order was unreliable.", "cross_sections": "Missed badly. 30 of 44 got a value. The 16 that release under three times their relaxation energy were off by a median factor of 10, and by up to 10⁵. The other 14 were off by a median factor of about 6,000, and by up to 10¹⁰ or more, nearly all too low, as were all 7 at attractive centres.", "barriers": "Missed. The cross-sections' own had a value for only 11, which missed by 0.02 eV on average, or as much as their size. Of the 16 classical barriers on the curves, 8 were under 0.1 eV, and the rest were 0.12 to 2.3 eV. So a high barrier or a small cross-section here doesn't show that the real capture is slow."}, "known_error": "A random sample, of 69 levels of 25 defects, was repeated in HSE06 in a cell about twice as large, at one k-point. In gaps over 2 eV the levels moved by 0.3% of the gap on average, the relaxation energies by 1.5% of their mean and the barriers by 5% of theirs. In narrower gaps those were 1.3%, 7% and 27%, the last mostly in a few cases. Cross-sections typically moved under twofold, but at worst by over 10⁵ (in Ge). By the later, fuller set of those repeats, about one in nine distances between the minima, and one in seven Huang–Rhys factors, moved by 10% or more. Searching 26 crossings in all coordinates changed their barriers by about 20% of their mean, and lowered 5 by over 0.1 eV. In a small cell, VASP's HSE06 repeated 172 sums of the two relaxation energies to 0.3% of their mean in the wider gaps, and to 0.5% in the narrower. In one more it ended in another electronic state, and was 55% higher. A barrier that rests on an extended curve is rough. Searching 61 defects again, with three times the random moves, found a lower state at 7 of their 183 stable charges (4%).", "definitions": "Q is the mass-weighted distance along the straight line from the higher charge's minimum (x = 0) to the lower's (x = 1). A charge's relaxation energy is its energy at the other's structure above its own minimum. Its phonon energy is from the cell's curvature along Q about that minimum, and its Huang–Rhys factor counts the phonons in its relaxation. A barrier on the curves is the least classical energy at which the two states meet, with the carrier at its band's edge. Tunnelling or a crossing off the line can make a real activation energy far lower, and a repulsive centre's field adds to it. Marcus's is (released − λ)²/4λ, for the mean relaxation energy λ, where the two are within twofold. A capture is inverted if it releases more than the final charge's relaxation energy. Light's energies are vertical ones, between the level and that band's edge. They're given where they lie in the gap and both charges keep the carrier on the defect, and don't show that it glows. A width is at half height, for a Gaussian. It takes one vibration along the line for all those in the cell, and so is narrower than they would give wherever soft and stiff ones both take part. A cross-section is for direct capture by many phonons alone, into one final structure, and is the coefficient over √(3kT/m), with the density-of-states mass. It leaves out capture through excited or hydrogen-like states, other vibrations, Auger capture and light, so a real one can be far larger. The carrier is taken to be in its band, though many oxides trap holes by themselves. A host's atom between the sites, with an empty site beside it, has sometimes just swung aside by about 1 Å, with its bonds whole. A small v is a vacancy.", "notes_with_values_in_HSE06_unless_they_name_another_method": ["Some of these results are doubtful; see the notes after them."], "band_gap_eV": {"HSE06": 7.82, "DD-r²SCAN": 10.58, "HISS": 8.97, "r²SCAN": 6.61}, "level_above_valence_band_eV": {"HSE06": 5.41, "DD-r²SCAN": 7.3, "HISS": 6.2, "r²SCAN": 4.49}, "distance_between_the_minima_u½Å": {"HSE06": 19.8, "DD-r²SCAN": 18.71, "HISS": 19.15, "r²SCAN": 19.93}, "longest_move_of_an_atom_Å": {"HSE06": 2.21, "DD-r²SCAN": 2.07, "HISS": 2.12, "r²SCAN": 2.11}, "part_of_each_relaxation_energy_from_ions_beyond_the_cell_eV": 0.33, "states": [{"charge": 0, "net_spin_μB": 1, "structure_in_HSE06": "One Cu lies between the sites, with 2 O at 2.15 to 2.22 Å, 1 S at 2.22 Å and 1 Si at 2.26 Å. One S lies 0.78 Å from a 2-fold site of O, with 2 Si at 2.05 to 2.43 Å and 1 Cu at 2.22 Å. Those two atoms are 2.22 Å apart.", "relaxation_energy_eV": {"HSE06": 2.44, "DD-r²SCAN": 2.71, "HISS": 2.64, "r²SCAN": 2.17}, "phonon_energy_meV": {"HSE06": 30, "DD-r²SCAN": 28, "HISS": 29, "r²SCAN": 30}, "Huang_Rhys_factor": {"HSE06": 73.0, "DD-r²SCAN": 87.0, "HISS": 82.0, "r²SCAN": 65.0}}, {"charge": -1, "net_spin_μB": 0, "structure_in_HSE06": "One O lies between the sites, with 2 Si at 1.62 to 1.63 Å. One O lies between the sites, with 2 Si at 1.63 to 1.64 Å. One Cu lies 0.59 Å from a 2-fold site of O, with 1 S at 2.08 Å and 2 Si at 2.13 to 2.56 Å. One S lies 0.94 Å from a 2-fold site of O, with 1 Si at 2.05 Å and 1 Cu at 2.08 Å. A 2-fold site of O is empty, 1.15 Å from the O, 1.20 Å from the O and 4.97 Å from the Cu.", "relaxation_energy_eV": {"HSE06": 2.0, "DD-r²SCAN": 2.07, "HISS": 2.09, "r²SCAN": 1.93}, "phonon_energy_meV": {"HSE06": 34, "DD-r²SCAN": 31, "HISS": 33, "r²SCAN": 33}, "Huang_Rhys_factor": {"HSE06": 52.0, "DD-r²SCAN": 58.0, "HISS": 56.0, "r²SCAN": 51.0}}], "electron_capture": {"reaction": "S_O–Cu_i(0) + e⁻ → S_O–Cu_i(-1)", "centre": "neutral", "energy_released_eV": {"HSE06": 2.41, "DD-r²SCAN": 3.28, "HISS": 2.78, "r²SCAN": 2.11}, "barrier_on_the_curves_eV": {"DD-r²SCAN": "not found, as the level stops moving", "HISS": "not found, as the level stops moving", "r²SCAN": 0.03}, "Marcus's_barrier_eV": {"HSE06": 0.0, "DD-r²SCAN": 0.08, "HISS": 0.02, "r²SCAN": 0.0}, "emitted_light_eV": {"HSE06": 0.41, "DD-r²SCAN": 1.21, "HISS": 0.68, "r²SCAN": 0.19}, "absorbed_light_that_frees_the_carrier_eV": {"HSE06": 4.86, "DD-r²SCAN": 5.99, "HISS": 5.42, "r²SCAN": 4.29}, "no_cross_section": "No usable electron–phonon coupling was obtained."}, "hole_capture": {"reaction": "S_O–Cu_i(-1) + h⁺ → S_O–Cu_i(0)", "centre": "attractive", "energy_released_eV": {"HSE06": 5.41, "DD-r²SCAN": 7.3, "HISS": 6.2, "r²SCAN": 4.49}, "barrier_on_the_curves_eV": {"HSE06": "not found, as too few points count", "DD-r²SCAN": "not found, as the level stops moving", "HISS": "not found, as the level stops moving", "r²SCAN": "not found, as too few points count"}, "Marcus's_barrier_eV": {"HSE06": 1.14, "DD-r²SCAN": "over 2.5", "HISS": 1.55, "r²SCAN": 0.73}, "emitted_light_eV": {"HSE06": 2.97, "DD-r²SCAN": 4.59, "HISS": 3.56, "r²SCAN": 2.32}, "absorbed_light_that_frees_the_carrier_eV": {"HSE06": 7.41, "DD-r²SCAN": 9.37, "HISS": 8.29, "r²SCAN": 6.42}, "no_cross_section": "No usable electron–phonon coupling was obtained."}, "agreement_between_methods": {"the_level_lies": {"in the gap's upper half": "HSE06, DD-r²SCAN, HISS and r²SCAN"}, "the_electron's_capture_is": {"inverted": "HSE06, DD-r²SCAN, HISS and r²SCAN"}, "the_hole's_capture_is": {"inverted": "HSE06, DD-r²SCAN, HISS and r²SCAN"}, "range_of_λ_among_the_hybrids_as_percent_of_its_mean": 7}, "atoms_in_HSE06": {"orbital_that_takes_the_carrier": "By Löwdin's projections at x = 0.4 and one k-point, which can make like atoms differ, it has 32% on S1 (mostly p), 26% on Si2 (mostly s), 22% on Cu1 (mostly d) and 6% on O4 (mostly p), and 1% on the half of the atoms that is furthest from the defect.", "bonds_and_near_distances_that_change_most_Å_from_0_to_-1": ["Si2–S1 2.425 → 4.182", "O1–Cu1 2.149 → 3.515", "O2–Cu1 2.224 → 3.256", "Si1–Cu1 3.010 → 2.558", "Cu1–S1 2.221 → 2.084", "Si2–Cu1 2.264 → 2.130"], "columns": "atom | place at x = 0, in Å from the defect's middle | move to x = 1, in Å | moments at x = 0 and 1, in μB | Bader charges likewise", "nearest_atoms": ["Cu1 | -0.21 0.65 0.88 | 0.42 -0.81 -1.14 | 0.29 0.00 | 0.34 0.02", "S1 | 0.21 -0.65 -0.88 | -1.42 1.66 -0.37 | 0.22 0.00 | -1.20 -1.26", "Si1 | -1.78 -1.11 -1.00 | -0.30 0.26 -0.18 | 0.03 0.00 | 3.23 3.19", "O1 | -1.95 1.71 1.56 | 0.03 0.09 0.18 | 0.01 0.00 | -1.66 -1.69", "O2 | -0.07 2.79 0.28 | 0.15 0.23 0.18 | 0.00 0.00 | -1.67 -1.69", "Si2 | 1.13 -1.12 1.32 | 0.16 -0.24 -0.19 | 0.20 0.00 | 2.69 2.39", "O3 | 2.56 -1.37 0.56 | 0.28 -0.29 0.08 | 0.01 0.00 | -1.68 -1.69", "O4 | 1.60 -0.49 2.77 | -0.17 0.04 -0.28 | 0.10 0.00 | -1.68 -1.69", "O5 | -2.53 0.22 -1.51 | -0.81 -0.69 -0.62 | 0.00 0.00 | -1.69 -1.68"]}, "curves_in_HSE06": {"columns": "x | Q in u½Å | the cell's energy in eV above its own minimum, of S_O–Cu_i(0) | of S_O–Cu_i(-1). Brackets mark a point that the curve leaves out, as one charge's electrons are changing their state there or before it, and a dash one that wasn't obtained.", "points": ["-0.27 | -5.40 | 2.603 | 3.731", "-0.20 | -3.96 | 1.403 | 2.700", "-0.13 | -2.55 | 0.590 | 2.050", "-0.06 | -1.11 | 0.114 | 1.714", "0.00 | 0.00 | 0.000 | 1.670", "0.10 | 1.98 | 0.423 | 2.104", "0.20 | 3.96 | 1.896 | 3.436", "0.30 | 5.94 | 4.559 | 5.834", "0.40 | 7.92 | 7.764 | 8.675", "0.70 | 13.86 | (6.905) | 5.954", "0.80 | 15.84 | (4.287) | 2.633", "0.90 | 17.82 | (2.691) | 0.599", "1.00 | 19.80 | (2.110) | 0.000", "1.05 | 20.73 | (2.232) | 0.109", "1.11 | 22.01 | (2.719) | 0.570", "1.18 | 23.34 | (3.552) | 1.377", "1.25 | 24.78 | (4.775) | 2.592"]}, "host_crystal": {"primitive_cell_Å": ["4.9192 0.0000 0.0000", "-2.4596 4.2602 0.0000", "0.0000 0.0000 5.4160"], "supercell_matrix": [[-2, 1, 0], [-2, -3, 0], [2, 1, 2]], "nearest_image_Å": 13, "means_over_directions_in_r²SCAN": {"optical_permittivity": 2.4, "static_permittivity": 4.5, "mean_longitudinal_optical_phonon_meV": 124}, "masses_of_one_band_and_valley_in_HSE06": {"electron": {"density_of_states": 0.49, "harmonic_mean": 0.49}, "hole": {"density_of_states": 4.2, "harmonic_mean": 3.0}}}, "notes_on_the_results": {"notes_with_values_in_HSE06_unless_they_name_another_method": ["S_O–Cu_i(0) is never the lowest charge (a negative U), by at least 0.56 eV: +1 and -1 are equal at 5.81 eV from the valence band's edge.", "This S_O–Cu_i(-1) lies 0.16 eV above the lowest that was found at that charge, and so is metastable. The level between the two charges' lowest states is at 5.25 eV from the valence band's edge.", "In S_O–Cu_i(-1) an atom has taken another's site.", "In HSE06 and r²SCAN the carrier changes its orbital on the defect between the minima. The curves keep to one orbital, so barriers beyond that change are less sure.", "In HSE06, DD-r²SCAN, HISS and r²SCAN a curve has a hump between the minima, so the straight line is a poor path, and its barriers, phonon energies and cross-sections may be far off.", "In DD-r²SCAN and HISS the level stops moving along the line before it reaches the conduction band. An excited state, which an extended curve may follow, or other motions could still take it there, so this doesn't show that electrons are captured slowly.", "In DD-r²SCAN and HISS the level stops moving along the line before it reaches the valence band. An excited state, which an extended curve may follow, or other motions could still take it there, so this doesn't show that holes are captured slowly.", "A level that involves a strongly relaxed state can depend on the cell. "]}, "run_times": ["HSE06 relaxation and search for lower electronic states in our DFT code, 4 runs (145 atoms): 21 to 39 s each on one H100.", "HSE06 in our DFT code: both charges' relaxations, the points of both curves, and the searches for lower electronic states (145 atoms): 195 s on one H100.", "HSE06 relaxation of the perfect supercell, and band edges in the primitive cell, in our DFT code (144 atoms): 15 s on one H200.", "HSE06 electron–phonon couplings with the band edges in our DFT code (145 atoms): 53 s on one H100.", "DD-r²SCAN in our DFT code: both charges' relaxations, the points of both curves, and the searches for lower electronic states (145 atoms): 324 s on one H100.", "DD-r²SCAN relaxation of the perfect supercell, and band edges in the primitive cell, in our DFT code (144 atoms): 14 s on one H200.", "HISS in our DFT code: both charges' relaxations, the points of both curves, and the searches for lower electronic states (145 atoms): 257 s on one H100.", "HISS relaxation of the perfect supercell, and band edges in the primitive cell, in our DFT code (144 atoms): 24 s on one H200.", "r²SCAN in our DFT code: both charges' relaxations, the points of both curves, and the searches for lower electronic states (145 atoms): 886 s on 32 vCPUs (AMD EPYC).", "r²SCAN relaxation of the perfect supercell, and band edges in the primitive cell, in our DFT code (144 atoms): 10 s on 32 vCPUs (AMD EPYC)."]}